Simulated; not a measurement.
{"formula": "K2Na3P3O10", "space_group": "C2/c", "property": "spin–orbit splittings at the band edges", "method": {"name": "r²SCAN with spin–orbit coupling", "program": "dft", "known_error": "In our tests on 11 semiconductors with no atom heavier than tellurium, r²SCAN's split-off energies were typically 5% under the measured ones (in Carrier and Wei, arXiv:cond-mat/0403409), while its gaps are usually too narrow, and its spin splittings have had only one test against measurement (Sakano et al., arXiv:1205.3005)."}, "notes": ["The bands, and so the gap, were made self-consistent with spin–orbit coupling, with no atom moved.", "The crystal has an inversion, which with time reversal keeps every level twofold, so no band's spins are split.", "The remaining notes are on the crystal's structure and ground state.", "The gap in r²SCAN is typically 20 to 30% too narrow, by our tests."], "values": {"r²SCAN_gap_without_the_coupling_eV": 5.23, "r²SCAN_gap_with_the_coupling_eV": 5.23, "valence_top_at": "Γ", "conduction_bottom_at": "Γ", "valence_spin_splitting_meV": 0, "valence_spin_splitting_coefficient_α_eV_Å": 0, "conduction_spin_splitting_meV": 0, "conduction_spin_splitting_coefficient_α_eV_Å": 0}, "structure": {"cell": {"a": 9.813, "b": 5.587, "c": 18.608, "beta": 96.16}, "sites": [["K", "8f", 0.0946, 0.2235, 0.5774], ["Na", "4c", 0.25, 0.25, 0], ["Na", "8f", 0.2193, 0.1885, 0.8297], ["P", "4e", 0, 0.4044, 0.25], ["P", "8f", 0.0677, 0.2743, 0.399], ["O", "8f", 0.0457, 0.211, 0.3116], ["O", "8f", 0.0749, 0.2817, 0.0768], ["O", "8f", 0.1218, 0.4562, 0.7308], ["O", "8f", 0.1429, 0.4888, 0.9054], ["O", "8f", 0.1516, 0.062, 0.4288]], "relaxed_in": "r²SCAN", "starting_structure": "a measured one from the Crystallography Open Database"}, "ground_state": {"method": "r²SCAN", "program": "dft", "energy_above_hull_meV_per_atom": 0, "magnetic_order": "none"}, "notes_on_the_results": {"notes": ["Without the coupling, neither edge is a threefold level that lies clear of the other bands, so no split-off energy is given."]}, "run_times": {"this_property": ["r²SCAN+SOC single point with band energies (36 atoms, 24 k-points, with a search for the band edges over many further k-points): 36 s on 16 vCPUs (AMD EPYC)."]}}